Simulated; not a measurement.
{"formula": "RbGa2I8", "space_group": "C2/m", "property": "Bader charges", "method": {"name": "r²SCAN+rVV10, with Bader's analysis of the density", "program": "our DFT code", "known_error": "In our tests on over 100 crystals, our DFT code's and VASP's mean charges of an element differed by 0.01 e in the median, and by about 0.3 e at most, in perchlorates, where our DFT code's match a calculation with all the electrons."}, "notes": ["Sites are numbered by element in the order of the structure's list, and are given only where an element's atoms differ by 0.05 e or more.", "A Bader charge is not an oxidation state: in a salt it's usually smaller, and in an alloy it also counts how the atoms share the space.", "Our own script averages the atoms' charges, and gives any maximum of the density on a bond between two like atoms of a non-metal or metalloid to those atoms.", "The values leave out spin–orbit coupling.", "The remaining notes are on the crystal's structure and ground state.", "r²SCAN+rVV10 can choose the wrong magnetic order, or give one to a crystal that really has none."], "caution": "The crystal's structure or ground state is in some doubt; see the notes after the results.", "structure": {"cell": {"a": 14.343, "b": 12.134, "c": 7.015, "beta": 115.54}, "sites": [["Rb", "2a", 0, 0, 0], ["Ga", "4i", 0.2357, 0, 0.7552], ["I", "4i", 0.2751, 0, 0.4337], ["I", "4i", 0.415, 0, 0.0979], ["I", "8j", 0.1373, 0.1718, 0.7642]], "relaxed_in": "r²SCAN+rVV10", "starting_structure": "a calculated one from the Alexandria database"}, "values": {"mean_charges_e": {"Rb": 0.86, "Ga": 1.04, "I": -0.37}, "charges_of_unlike_sites_e": {"I1": -0.43, "I2": -0.18, "I3": -0.43}, "mean_basin_volumes_Å3": {"Rb": 31.3, "Ga": 15.4, "I": 52.0}}, "ground_state": {"method": "r²SCAN+rVV10", "program": "our DFT code", "energy_above_hull_meV_per_atom": 105, "magnetic_order": "antiferromagnetic"}, "repeats": [{"of": "Bader's analysis", "report": ["The program critic2 divided VASP's r²SCAN+rVV10 density of our DFT code's structure among the atoms by Bader's method.", "Bader charges, in e, as each element's mean: Rb +0.85, Ga +1.04 and I −0.37.", "Where an element's atoms differ, their charges by site are: I1 −0.43, I2 −0.18 and I3 −0.43."]}], "notes_on_the_results": {"notes": ["The basins leave out 13% of the cell, where the density is under 0.001 electrons per bohr³.", "The remaining notes are on the crystal's structure and ground state.", "The crystal's relaxation moved far from the starting structure.", "The ground state's band edges weren't searched for again with spin–orbit coupling, so its gap with that may be too wide.", "In r²SCAN+rVV10, a gap as narrow as this crystal's is often half the real one, or less."]}, "run_times": {"this_property": ["Our DFT code, r²SCAN+rVV10 single point with Bader charges (22 atoms, 36 k-points, spin-polarised): 84 s on 16 vCPUs (Intel Xeon)."]}}